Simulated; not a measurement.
{"formula": "C12H16N2O12", "space_group": "P-1", "property": "relaxed structure and formation energy", "method": {"name": "r²SCAN+rVV10", "program": "dft", "known_error": "On molecular and organic crystals with hydrogen in our tests, none with a Hubbard U, it put 14 formation energies 0.1 eV per atom below their measured enthalpies, and made volumes 5% too small, on average. Its competing phases and elements may have used any of our builds. Put on one zero, their energies agreed within 0.13 meV per atom in nine of ten, but about one magnetic run in fifty ended in another state."}, "notes": ["The hull is built from a list of measured and predicted phases of these elements, in the same method. Most of those were relaxed by a learned potential and then loosely by DFT, which in a few left the potential's cell as it was.", "The formation energy leaves out zero-point energy, which matters with so much hydrogen.", "The cohesive energy is relative to free atoms, and not to free molecules.", "An organic compound can lie far above the hull and still keep, since its bonds change only over high barriers.", "The groups are judged by their atoms' distances, and leave out bonds to metals.", "A label such as C1 counts that element's sites, in the structure's order.", "The formation energy is relative to graphite, H₂ molecules, O₂ molecules and N₂ molecules.", "Another structure of this formula may hold other molecules, as an isomer does, and then isn't a form of the same compound.", "In a crystal of molecules, the gap in r²SCAN+rVV10 was typically 35 to 45% narrower than by G₀W₀ in our tests."], "structure": {"cell": {"a": 4.828, "b": 5.324, "c": 14.305, "alpha": 82.53, "beta": 81.22, "gamma": 87.04}, "sites": [["C", "2i", 0.0686, 0.1248, 0.2145], ["C", "2i", 0.0579, 0.2974, 0.3652], ["C", "2i", 0.2369, 0.3993, 0.4288], ["C", "2i", 0.2581, 0.2113, 0.2785], ["C", "2i", 0.3807, 0.7801, 0.0373], ["C", "2i", 0.4149, 0.121, 0.921], ["H", "2i", 0.0483, 0.8696, 0.5958], ["H", "2i", 0.0653, 0.3599, 0.6884], ["H", "2i", 0.0857, 0.8023, 0.9036], ["H", "2i", 0.2833, 0.6039, 0.0686], ["H", "2i", 0.3819, 0.0448, 0.3042], ["H", "2i", 0.3452, 0.2155, 0.8567], ["H", "2i", 0.4187, 0.5767, 0.7339], ["H", "2i", 0.5103, 0.2849, 0.5119], ["O", "2i", 0.0624, 0.2663, 0.1332], ["O", "2i", 0.075, 0.0614, 0.7587], ["O", "2i", 0.1474, 0.5241, 0.6627], ["O", "2i", 0.2559, 0.6272, 0.4316], ["O", "2i", 0.3731, 0.2184, 0.4749], ["O", "2i", 0.4277, 0.4077, 0.23], ["N", "2i", 0.2977, 0.9022, 0.9583]], "relaxed_in": "r²SCAN+rVV10", "before_relaxation": {"source": "a measured one from the Crystallography Open Database", "space_group": "P-1", "cell": {"a": 4.917, "b": 5.437, "c": 14.787, "alpha": 81.2, "beta": 83.74, "gamma": 88.14}, "sites": [["C", "2i", 0.0566, 0.1392, 0.2186], ["C", "2i", 0.0573, 0.3045, 0.3633], ["C", "2i", 0.2355, 0.4, 0.4271], ["C", "2i", 0.2433, 0.2257, 0.2815], ["C", "2i", 0.3809, 0.7866, 0.0372], ["C", "2i", 0.4224, 0.1134, 0.9204], ["H", "2i", 0.0362, 0.8438, 0.603], ["H", "2i", 0.059, 0.391, 0.692], ["H", "2i", 0.068, 0.802, 0.9], ["H", "2i", 0.3017, 0.6368, 0.0647], ["H", "2i", 0.3633, 0.0874, 0.3039], ["H", "2i", 0.3726, 0.1962, 0.8647], ["H", "2i", 0.425, 0.582, 0.736], ["H", "2i", 0.487, 0.267, 0.513], ["O", "2i", 0.0532, 0.2758, 0.1376], ["O", "2i", 0.0838, 0.042, 0.756], ["O", "2i", 0.1437, 0.5186, 0.6653], ["O", "2i", 0.2553, 0.6204, 0.432], ["O", "2i", 0.3705, 0.2205, 0.4728], ["O", "2i", 0.4037, 0.426, 0.235], ["N", "2i", 0.3015, 0.9, 0.9578]]}}, "values": {"formation_energy_eV_per_atom": -0.646, "energy_above_hull_meV_per_atom": 190, "cohesive_energy_eV_per_atom": 4.78, "band_gap_eV": 3.14, "gap_is_direct": false, "least_direct_gap_eV": 3.21, "density_g_per_cm3": 1.75, "volume_Å3_per_atom": 8.57, "magnetic_order": "none", "covalent_groups_of_non_metals_per_formula_unit": {"C4H6O6": 2, "C4H4N2": 1}, "dimensions_of_bonding": 0, "is_polar": false, "nearest_neighbours_Å": {"H–O": 0.98, "C–H": 1.08, "C–O": 1.23, "C–N": 1.33}, "neighbours": {"C1 and C3": "2 O at 1.23 to 1.30 Å (124 to 126° apart) and 1 C at 1.51 to 1.52 Å", "C2 and C4": "1 H at 1.09 to 1.10 Å, 1 O at 1.40 Å and 2 C at 1.51 to 1.56 Å", "C5 and C6": "1 H at 1.08 Å, 1 N at 1.33 Å and 1 C at 1.39 Å (N–C–C 120 to 121°)", "H1, H4, H5 and H6": "1 C at 1.08 to 1.10 Å", "H2 and H7": "1 O at 0.98 Å, facing 1 O at 1.77 to 1.83 Å (O–H···O 151 to 175°)", "H3": "1 O at 1.06 Å, facing 1 N at 1.53 Å (O–H···N 179°)", "H8": "1 O at 1.01 Å, facing 1 O at 1.61 Å (O–H···O 176°)", "O1, O3, O5 and O6": "1 H at 0.98 to 1.06 Å and 1 C at 1.30 to 1.40 Å", "O2 and O4": "1 C at 1.23 Å", "N": "2 C at 1.33 Å (118° apart)"}, "lowest_mixture_of_other_formulas": [{"formula": "NH4HCO3", "space_group": "Pccn", "share_of_atoms": 0.476, "formation_energy_eV_per_atom": -0.965, "structure_is_from": "the Materials Project"}, {"formula": "H2O", "space_group": "R-3", "share_of_atoms": 0.214, "formation_energy_eV_per_atom": -1.067, "structure_is_from": "the Materials Project"}, {"formula": "C", "share_of_atoms": 0.202}, {"formula": "CO2", "space_group": "Pa-3", "share_of_atoms": 0.107, "formation_energy_eV_per_atom": -1.384, "structure_is_from": "the Materials Project"}], "energy_above_that_mixture_meV_per_atom": 190}, "measured": ["Measured at an unlisted temperature: a = 4.917 Å, b = 5.437 Å, c = 14.787 Å, α = 81.20°, β = 83.74° and γ = 88.14° (Braga et al., CrystEngComm, 2011; COD 7205664). The relaxed volume is 7.2% smaller. In the measured cell, the relaxed fractional coordinates put every atom but H within 0.17 Å of its measured place, and every H within 0.25 Å. A measured place of H is often rough, above all where it was found with X-rays, which hardly see H and put it too near the atom that it is bonded to.", "Measured: volume 9.24 Å³/atom (293 K, diffraction)."], "notes_on_the_results": {"notes": ["DFT reaches this structure both by itself and after a learned potential has taken the relaxation's first steps. No distortion of lower symmetry was looked for, except any that an order of spins or orbitals brings, so the crystal may be unstable against one.", "Its volume ends 7% smaller than in the measured structure from which it began. The calculation leaves out thermal and zero-point expansion.", "The strongest bonds, judged by their lengths, form separate C₄H₆O₆ and C₄H₄N₂ groups, and the shortest contact between those is H–N at 1.53 Å. Between atoms other than H it is O–N at 2.59 Å.", "Another structure of this formula, in space group P-1 too, lies 1 meV per atom above the crystal, which counts as a tie, and has nearly the same volume.", "No moments survive from a start with parallel spins.", "The band gap is indirect, from a point near k = (0.17, 0.03, −0.42) to the zone-boundary point k = (0.5, 0, 0.5). The least direct gap lies at the zone-boundary point k = (0.5, 0.5, 0). Here k is in the reciprocal axes of the conventional cell."]}, "run_times": {"relaxation_and_ground_state": ["The learned potential PET-MAD, first guess at the structure, which DFT may not use (42 atoms): 29 s on 4 vCPUs (AMD EPYC).", "r²SCAN+rVV10 single point, 2 runs (42 atoms, 32 k-points, spin-polarised): 10 to 12 s each on 16 vCPUs (AMD EPYC).", "r²SCAN+rVV10 relaxation, 4 runs (42 atoms): from 13 s (24 k-points, 7 steps) to 26 s (120 k-points, 2 steps) on 16 vCPUs (AMD EPYC), summing to 78 s.", "r²SCAN+rVV10 single point with band energies, 2 runs (42 atoms, 32 k-points): 13 s (bands at 75 k-points) and 17 s (bands at 107 k-points) on 16 vCPUs (AMD EPYC).", "Together these used 37 vCPU-minutes."]}}